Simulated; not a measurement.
{"formula": "CsInVCl6", "space_group": "P312", "property": "effective masses", "method": {"name": "r²SCAN+U+rVV10 without spin–orbit coupling or phonons, as the bare bands' conductivity masses, averaged over each edge's carriers at 300 K", "program": "The DFT code and BoltzTraP2 26.3.1"}, "notes": ["A carrier's mass is the harmonic mean over directions.", "The distance to the next band is the least at one k-point, among the states within 0.1 eV of the edge.", "The masses are averaged over magnetic domains.", "Spin–orbit coupling on its heavy atoms can change the masses markedly.", "The moments are held in their order, which a real crystal may have lost at 300 K. Another order, even of nearly the same energy, can halve or double a heavy mass.", "Values are capped at 50 mₑ. A heavier mass is only rough, and the interpolation's noise can make it far too light.", "These masses can depend strongly on the U, and with the same U two codes differed by a quarter in one of our tests. Real carriers in such a crystal may hop as small polarons, which are left out.", "The remaining notes are on the crystal's structure and ground state.", "In our tests on five chlorides and bromides, the gap in r²SCAN with a U was up to 1.5 eV too narrow.", "r²SCAN+U+rVV10 can choose the wrong magnetic order, or give one to a crystal that really has none."], "caution": "Some of these results are doubtful; see the notes after them.", "values": {"electron_mass_mₑ": 1.1, "electron_masses_by_direction_mₑ": {"in the ab plane": 1.2, "along c": 1.1}, "electron_density_of_states_mass_mₑ": 1.0, "effective_density_of_conduction_states_at_300_K_per_cm3": 2.6e+19, "distance_to_the_next_conduction_band_of_its_spin_eV": 0.2, "hole_mass_mₑ": "over 50", "hole_masses_by_direction_mₑ": {"in the ab plane": 40, "along c": "over 50"}, "hole_density_of_states_mass_mₑ": 19, "effective_density_of_valence_states_at_300_K_per_cm3": 2.1e+21, "distance_to_the_next_valence_band_of_its_spin_eV": 0.03}, "structure": {"cell": {"a": 6.481, "c": 7.801}, "sites": [["Cs", "1a", 0, 0, 0], ["In", "1d", "1/3", "2/3", 0.5], ["V", "1f", "2/3", "1/3", 0.5], ["Cl", "6l", 0.3673, 0.0048, 0.3169]], "relaxed_in": "r²SCAN+U+rVV10 (U = 1 eV on V)", "starting_structure": "a calculated one from the Alexandria database"}, "ground_state": {"method": "r²SCAN+U+rVV10", "program": "dft", "energy_above_hull_meV_per_atom": 30, "magnetic_order": "antiferromagnetic"}, "notes_on_the_results": {"notes": ["Holes: 39.5 mₑ in the ab plane and 500 along c, with a harmonic mean of 57. Their density-of-states mass, with all bands and valleys, is 19.0 mₑ. At the edge's own wavevector, the next band of its spin lies 0.09 eV lower. Among the states within 0.1 eV of the edge, that vertical distance falls to about 0.03 eV.", "The magnetic cell is twice as large as the crystal's primitive cell. That folds the bands, so the next band can be the same one, brought from another wavevector."], "on_the_method": {"known_error": "We have no test on magnets or on bands as narrow as its holes', whose masses depend strongly on the functional and the U, and whose real carriers often hop as small polarons."}}, "run_times": {"this_property": ["r²SCAN+U+rVV10 single point with band energies, 5 runs (18 atoms, 90 k-points, spin-polarised): from 61 s (bands at 130 k-points) to 5.2 min (bands at 320 k-points) on 16 vCPUs, summing to 11 min.", "BoltzTraP2, band interpolation and Boltzmann transport (18 atoms, 10 bands, 245 irreducible k-points): 5 s on 4 vCPUs (AMD EPYC).", "Together these used 3.0 vCPU-hours."]}}